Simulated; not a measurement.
{"title": "A matched pair for the selective deposition of HfO₂: HfCp(NMe₂)₃, with SiMe₃(NMe₂) as the inhibitor, on Cu(111) and on HfO₂", "precursor": "HfCp(NMe₂)₃ [(cyclopentadienyl)tris(dimethylamido)hafnium]", "inhibitor": "SiMe₃(NMe₂) [(dimethylamino)trimethylsilane]", "co-reactant": "H₂O [water]", "series": ["Selective deposition: each precursor, after SiMe₃(NMe₂) [(dimethylamino)trimethylsilane], on two surfaces. The first is bare Cu(111), and the second is amorphous HfO₂ with 6.7 OH per nm²", "Selective deposition: HfCp(NMe₂)₃ [(cyclopentadienyl)tris(dimethylamido)hafnium], after each inhibitor, on two surfaces. The first is bare Cu(111), and the second is amorphous HfO₂ with 6.7 OH per nm²"], "method": "Plane-wave PAW DFT, on periodic slabs. Learned potentials quenched any glass and proposed the poses and paths, and r²SCAN+rVV10 refined the lowest, so it gives the structures, bond lengths and charges. The other functionals' energies are single points on those structures, with hybrids only where the slab has a gap. A lower pose or path may exist, and only a few sorts of first reaction were searched. On a layer those were up to three sorts at what is left of the surface, and one attack on the inhibitor.", "known_errors": "Such calculations failed our test of whether they predict a measured selectivity. A kinetic rule, which we fixed beforehand, turned their energies into a call of growth on one surface, on the other, or with no selectivity. It was right for 22 of 50 published cases (44%), where always saying “no selectivity” is right for 25. Of the 25 selective cases it got 6 and had 3 backwards, and it called 9 of the other 25 selective. Where all the functionals agreed it was right for 19 of 38. On 24 further cases it got 11, as does that same guess. This tests the slabs, the energies and that rule together, and says nothing of any one energy's accuracy. The simpler comparisons of rates that are given here weren't tested themselves, and neither they nor the methods' agreement should be read as a forecast of whether or where a film grows. Each surface is one small, ideal patch, which is taken to stay as it is. A rate is that of the most reactive site that was found, however scarce, so a face with few such sites can seem as reactive as one with many. Steps, grain boundaries, dirt, later reactions, the precursor's decomposition in the gas and the growth of nuclei are left out, so a ratio of first steps' rates isn't a film's selectivity. This method's transition states missed our check against measurements: r²SCAN+rVV10 put 18 of 19, mostly of small molecules on silicon and metals, lower against the gas than experiments do, and was off by 0.38 eV on average (76% of their mean size, or 3.7 decades in a rate at 250 °C), and rev-vdW-DF2 by 0.30 eV (59%). A second check judged r²SCAN+rVV10's mean errors by pass marks that we fixed beforehand. Its measurements are mostly of small molecules, and its desorptions mostly of weakly bound ones, near 200 K. The 55 free-energy barriers to desorption from metals were 22% off, mostly too high, which passes, but is no better than guessing one value for all (rev-vdW-DF2 was 30% off, mostly too low, and misses). Without Au and Ag r²SCAN+rVV10's error is 32%, which would miss. The 31 on bare oxides and graphite were 18% off, which passes (rev-vdW-DF2 was 29% off, and misses). The 20 prefactors of desorption were 1.5 decades off, mostly too high, which only just passes, but is no better than guessing one value for all. The 16 free-energy barriers to a first reaction on metals were 26% off, mostly too low, which misses (rev-vdW-DF2 was 26% off, mostly too low, and misses). The 14 free-energy barriers to a layer's decomposition on metals were 51% off, mostly too high, which misses, and is no better than guessing one value for all (rev-vdW-DF2 was 50% off, and misses). The worst was four times too high, in a perfect layer that left its fragments no free site, and 3 more layers gave no value. The 10 chances that a precursor reacts at a collision were 4.2 decades off, too high in 8, which misses, and is no better than guessing one value for all (rev-vdW-DF2 was 4.0 decades off, too high in 8, and misses). About half of those references are our estimates from the dose that saturates a face, whereas the calculation is for its best site. The 12 chances that H₂ or CH₄ reacts at a collision with a metal were 1.6 decades off, too high in 12, which passes (rev-vdW-DF2 was 1.0 decades off, too high in 10, and passes). The 43 full layers' densities were 27% off, which misses. On metals the outcome was right for 42 of 43 molecules that react on heating, and 18 of 27 that leave whole, which misses. Another 5 of its slowest cases hadn't ended. No rate was checked for a precursor of Mo, Ru or Hf, on a native oxide, or for any precursor on a layer.", "definitions": "Energies are electronic ones, in eV, with no zero-point term. A binding energy, a top and a reaction energy count from the surface and the molecule apart, and are negative where they lie lower. A reaction's top is its highest saddle, or what stands in for one, and its products may lie higher still. Its barrier is that top above the whole molecule's bound state, as it's given. No barrier was searched between that state and the gas or a path's start, so the desorption barrier is taken as the binding's size. A reaction's values are those of the site where its path was followed, and its product may lie lower at another. A table of the fastest reaction's rates takes each method's own fastest at each temperature. But on a layer each reaction's way in from the gas was followed too, and gives the top where it's the harder step. A layer's loss counts from the intact layer, with any co-reactant apart. It's that of one of the better-held molecules, so a weaker one may go sooner, and the last ones later. A method that has no value for it is given r²SCAN+rVV10's in the fates. Those and the uptakes are a freshly dosed layer's, before any co-reactant. A star marks what is bound to the surface, and ·H a molecule or ligand that has taken up a hydrogen.", "rates": {"about": "Rates are by transition-state theory, from each named method's energies on r²SCAN+rVV10's structures, with a value for each temperature. The spread is the range of the methods' logarithms. rev-vdW-DF2 and optB88-vdW are close kin, so their agreement shows little. Gases are ideal, with their translation, rigid rotation, symmetry number and spin. Calculated vibrations are r²SCAN+rVV10's harmonic ones, of the whole molecule and of the surface's light atoms that it engages. A small imaginary one counts as real, and any under 50 cm⁻¹ is raised to that. Estimated vibrations come from a rule of ours, which turns a gas's rigid motions into soft vibrations and is fitted to calculated ones, so their prefactors are only typical ones. On 919 calculated states, most of them outside that fit, it misses the free energy's thermal part by 12% on average (about 13-fold in a rate at 280 °C), and by far more with bulky ligands, so it's shifted to match a like calculated state where there is one. For a bulky precursor that is bonded or reacting on an insulator's layer, that shift instead comes from fits of ours to how tightly its structure is held, made on about 4,000 calculated states. With each face left out in turn, they miss those states' thermal part by 5% on average (about threefold in a rate at 250 °C). They're less sure in the most crowded states, and at a top that is no saddle. Every site is taken to cover 0.2 nm², to match the calculated one, to ignore its neighbours and to trap each molecule that strikes it while it's empty. Desorption follows from that by detailed balance. “At once” marks a constant over kT/h, about 10¹³ s⁻¹, where this theory fails and no spread is given. A reaction's rate is how fast an unreacted site is converted for good, if that were its only reaction. A product can fall back until its by-product leaves, or until a further step uses it up, which is assumed to take a second. Only the time that a site spends unreacted is counted, so a rate can exceed that step's. A layer's group that leaves as a molecule counts as lost only once it's in the gas. An H atom that splits off an arriving molecule on a metal is assumed not to return. The rate includes the wait for a molecule, so it can't exceed the collisions, and methods that all reach that limit may still differ on the barrier. Tunnelling, other conformers and a weakly bound molecule's free gliding are left out, so the spread isn't the whole error. These are single steps on an ideal face, and not rates of growth.", "celsius": [150, 250, 350], "pressures_Pa": {"precursor": 10, "inhibitor": 100, "co-reactant": 100}}, "surfaces": {"Cu(111)": {"is": "bare Cu(111)", "work_function_eV": {"r²SCAN+rVV10": 4.93}}, "HfO₂": {"is": "amorphous HfO₂ with 6.7 OH per nm²", "note": "This is one patch of 1.2 nm² of one glass, whose sites differ from each other and from other patches'.", "slab's_band_edges_from_the_vacuum_eV": {"r²SCAN+rVV10": {"highest_filled": -5.69, "lowest_empty": -1.4}, "HSE06-D3(BJ)": {"highest_filled": -6.39, "lowest_empty": -1.07}}}}, "precursor_on_the_clean_surfaces": {"Cu(111)": {"cell": "0.88 nm², 64 atoms before the gas, 4×4 k-points and 510 eV", "doubts": ["Some of these results are doubtful; see the notes after them."], "whole_molecule": {"held_by": "3 bonds between its N and the face's Cu and 3 bonds between its Hf and the face's Cu", "shortest_distances_Å": {"its N to the face's Cu": 2.24, "its Hf to the face's Cu": 3.09}, "its_most_stretched_bond": "Hf–N, by 4%", "bader_charge_of_the_bound_molecule_e": 0.0, "binding_energy_eV": {"r²SCAN+rVV10": -1.37, "rev-vdW-DF2": -0.8, "optB88-vdW": -1.01, "spread": "0.57 eV (42%)"}, "vibrations": "calculated", "desorption": {"log10_prefactor_per_second_at_250_C": 21.4, "log10_rate_constant_per_second": {"r²SCAN+rVV10": [5.9, 8.9, 10.8], "rev-vdW-DF2": [12.6, "at once", "at once"], "optB88-vdW": [10.1, 12.3, "at once"], "spread": [6.7, null, null]}}}, "fastest_reaction_by_r²SCAN+rVV10_at_250_C": {"equation": "HfCp(NMe₂)₃ → C₁₁H₂₂HfN₃* + H*, by C–H scission", "doubts": ["Some of these results are doubtful; see the notes after them."], "sort": "scission of one of its C–H bonds", "lengths_at_its_top_Å": {"C–H, parting": 1.83}, "bader_charge_of_the_gas's_atoms_at_its_end_e": 0.03, "barrier_eV": {"r²SCAN+rVV10": 0.72, "rev-vdW-DF2": 0.46, "optB88-vdW": 0.47, "spread": "0.26 eV (36%)"}, "reaction_energy_eV": {"r²SCAN+rVV10": -0.87, "rev-vdW-DF2": -0.5, "optB88-vdW": -0.7, "spread": "0.37 eV (43%)"}, "vibrations": "calculated", "log10_prefactor_per_second_at_250_C": 15.0, "notes_on_the_results": {"doubts": ["By r²SCAN+rVV10 at 250 °C its H could return within a second, so its rate holds only if that H is carried off."]}}, "other_reactions": [{"equation": "HfCp(NMe₂)₃ → Hf(C₅H₅)(NMe₂)₂* + NMe₂*", "doubts": ["Some of these results are doubtful; see the notes after them."], "r²SCAN+rVV10": {"reaction_energy_eV": -1.3}, "notes_on_the_results": {"doubts": ["At 250 °C its product mostly falls back.", "On its path the molecule comes near its periodic image, so the values include that contact."]}}, {"equation": "HfCp(NMe₂)₃ → Hf(NMe₂)₃* + C₅H₅*", "doubts": ["Some of these results are doubtful; see the notes after them."], "r²SCAN+rVV10": {"reaction_energy_eV": -1.75}, "notes_on_the_results": {"doubts": ["Another proposed path, which might be lower, came to nothing in DFT.", "On its path the molecule comes near its periodic image, so the values include that contact.", "Its reaction energy is that of a lower form of the product, to which no way was calculated."]}}], "notes_on_the_results": {"doubts": ["The bound molecule comes within 2.3 Å of its periodic image, so its energy includes that contact."]}}, "HfO₂": {"cell": "1.19 nm², 105 atoms before the gas, 1×1 k-points and 540 eV", "doubts": ["Some of these results are doubtful; see the notes after them."], "whole_molecule": {"held_by": "1 bond between its Hf and the face's O, 1 bond between its N and the face's Hf and 1 hydrogen bond between its N and the face's H", "shortest_distances_Å": {"its Hf to the face's O": 2.12, "its N to the face's Hf": 2.43, "its N to the face's H": 1.7}, "its_most_stretched_bond": "Hf–N, by 14%", "bader_charge_of_the_bound_molecule_e": 0.07, "binding_energy_eV": {"r²SCAN+rVV10": -1.75, "rev-vdW-DF2": -1.42, "optB88-vdW": -1.76, "HSE06-D3(BJ)": -1.78, "ωB97M-V": -1.88, "spread": "0.46 eV (26%)"}, "vibrations": "calculated"}, "fastest_reaction_by_r²SCAN+rVV10_at_250_C": {"equation": "O–H* + HfCp(NMe₂)₃ → O–Hf(C₅H₅)(NMe₂)₂* + HNMe₂", "doubts": ["Some of these results are doubtful; see the notes after them."], "sort": "exchange of its NMe₂ with the face's O–H", "lengths_at_its_top_Å": {"O–H, parting": 1.12, "H–N, forming": 1.45, "Hf–O, forming": 2.11}, "barrier_eV": {"r²SCAN+rVV10": 0.02, "rev-vdW-DF2": 0.02, "optB88-vdW": 0.02, "HSE06-D3(BJ)": 0.04, "ωB97M-V": 0.07, "spread": "0.05 eV"}, "reaction_energy_with_the_by_product_in_the_gas_eV": {"r²SCAN+rVV10": -1.68, "rev-vdW-DF2": -1.4, "optB88-vdW": -1.63, "HSE06-D3(BJ)": -1.87, "ωB97M-V": -1.83, "spread": "0.47 eV (28%)"}, "the_same_with_the_product_settled_to_a_lower_form_which_the_rates_do_not_use_eV": {"r²SCAN+rVV10": -1.89, "rev-vdW-DF2": -1.62, "optB88-vdW": -1.85, "HSE06-D3(BJ)": -2.09, "ωB97M-V": -2.02, "spread": "0.47 eV (25%)"}, "desorption_barrier_of_the_by_product_eV": {"r²SCAN+rVV10": 0.79, "rev-vdW-DF2": 0.63, "optB88-vdW": 0.79, "HSE06-D3(BJ)": 0.6, "ωB97M-V": 0.87, "spread": "0.27 eV (34%)"}, "vibrations": "calculated", "log10_prefactor_per_second_at_250_C": 12.5, "notes_on_the_results": {"doubts": ["Another proposed path, which might be lower, came to nothing in DFT."]}}, "other_reactions": [{"equation": "HfCp(NMe₂)₃ → Hf(C₅H₅)(NMe₂)₂* + NMe₂*", "doubts": ["Some of these results are doubtful; see the notes after them."], "r²SCAN+rVV10": {"reaction_energy_eV": -1.46}, "notes_on_the_results": {"doubts": ["No barrier was found.", "At 250 °C its product mostly falls back.", "Its path starts from a shallow minimum 1.08 eV above the bound molecule in r²SCAN+rVV10, so a molecule that has settled needs at least that much.", "On its path the molecule comes near its periodic image, so the values include that contact.", "Its reaction energy is that of a lower form of the product, to which no way was calculated."]}}, {"equation": "O–H* + HfCp(NMe₂)₃ → O–Hf(NMe₂)₃* + CpH", "doubts": ["Some of these results are doubtful; see the notes after them."], "r²SCAN+rVV10": {"reaction_energy_with_the_by_product_in_the_gas_eV": -0.36, "the_same_with_the_product_settled_to_a_lower_form_which_the_rates_do_not_use_eV": -1.19}, "notes_on_the_results": {"doubts": ["On its path the molecule comes near its periodic image, so the values include that contact."]}}], "notes_on_the_results": {"doubts": ["The face has rearranged under the bound molecule, in that 1 of its Hf–O bonds parted. The binding includes that, and no barrier to it was searched for."]}}}, "inhibitor_on_the_clean_surfaces": {"Cu(111)": {"cell": "0.88 nm², 64 atoms before the gas, 4×4 k-points and 510 eV", "whole_molecule": {"held_by": "no bond or hydrogen bond, going by distances", "shortest_distances_Å": {"its N to the face's Cu": 2.36}, "its_most_stretched_bond": "Si–N, by 4%", "bader_charge_of_the_bound_molecule_e": 0.0, "binding_energy_eV": {"r²SCAN+rVV10": -0.93, "rev-vdW-DF2": -0.66, "optB88-vdW": -0.81, "spread": "0.27 eV (29%)"}, "vibrations": "calculated", "desorption": {"log10_prefactor_per_second_at_250_C": 18.0, "log10_rate_constant_per_second": {"r²SCAN+rVV10": [7.8, 9.7, 11.0], "rev-vdW-DF2": [11.0, 12.4, "at once"], "optB88-vdW": [9.2, 10.9, 12.0], "spread": [3.2, 2.7, null]}}}, "fastest_reaction_by_r²SCAN+rVV10_at_250_C": {"equation": "SiMe₃(NMe₂) → C₅H₁₄NSi* + H*, by C–H scission", "doubts": ["Some of these results are doubtful; see the notes after them."], "sort": "scission of one of its C–H bonds", "lengths_at_its_top_Å": {"C–H, parting": 2.1}, "bader_charge_of_the_gas's_atoms_at_its_end_e": -0.26, "barrier_eV": {"r²SCAN+rVV10": 0.96, "rev-vdW-DF2": 0.87, "optB88-vdW": 0.94, "spread": "0.09 eV (9%)"}, "top_eV": {"r²SCAN+rVV10": 0.03, "rev-vdW-DF2": 0.21, "optB88-vdW": 0.13, "spread": "0.18 eV"}, "reaction_energy_eV": {"r²SCAN+rVV10": -0.37, "rev-vdW-DF2": -0.09, "optB88-vdW": -0.17, "spread": "0.28 eV (76%)"}, "vibrations": "calculated", "log10_prefactor_per_second_at_250_C": 13.2, "notes_on_the_results": {"doubts": ["By r²SCAN+rVV10 at 250 °C its H could return within a second, so its rate holds only if that H is carried off."]}}, "log10_rate_of_the_fastest_reaction_per_site_per_second": {"r²SCAN+rVV10": [0.8, 0.7, 0.7], "rev-vdW-DF2": [-1.3, -1.0, -0.8], "optB88-vdW": [-0.3, -0.2, -0.1], "spread": [2.1, 1.7, 1.5]}, "other_reactions": [{"equation": "SiMe₃(NMe₂) → SiMe₃* + NMe₂*", "r²SCAN+rVV10": {"top_eV": 0.87, "reaction_energy_eV": -0.45}}]}, "HfO₂": {"cell": "1.19 nm², 105 atoms before the gas, 1×1 k-points and 540 eV", "whole_molecule": {"held_by": "1 bond between its N and the face's Hf", "shortest_distances_Å": {"its N to the face's Hf": 2.73}, "its_most_stretched_bond": "Si–N, by 4%", "bader_charge_of_the_bound_molecule_e": 0.02, "binding_energy_eV": {"r²SCAN+rVV10": -1.17, "rev-vdW-DF2": -0.89, "optB88-vdW": -1.18, "HSE06-D3(BJ)": -1.27, "ωB97M-V": -1.31, "spread": "0.42 eV (36%)"}, "vibrations": "calculated", "desorption": {"log10_prefactor_per_second_at_250_C": 19.3, "log10_rate_constant_per_second": {"r²SCAN+rVV10": [6.9, 9.3, 10.9], "rev-vdW-DF2": [10.4, 12.1, "at once"], "optB88-vdW": [6.9, 9.3, 10.9], "HSE06-D3(BJ)": [5.8, 8.4, 10.1], "ωB97M-V": [5.3, 8.0, 9.8], "spread": [5.1, 4.1, null]}}}, "fastest_reaction_by_r²SCAN+rVV10_at_250_C": {"equation": "O–H* + SiMe₃(NMe₂) → O–SiMe₃* + HNMe₂", "sort": "exchange of its NMe₂ with the face's O–H", "lengths_at_its_top_Å": {"O–H, parting": 1.67, "H–N, forming": 1.04, "Si–O, forming": 1.85}, "barrier_eV": {"r²SCAN+rVV10": 0.76, "rev-vdW-DF2": 0.59, "optB88-vdW": 0.73, "HSE06-D3(BJ)": 0.84, "ωB97M-V": 0.98, "spread": "0.39 eV (51%)"}, "top_eV": {"r²SCAN+rVV10": -0.41, "rev-vdW-DF2": -0.29, "optB88-vdW": -0.45, "HSE06-D3(BJ)": -0.43, "ωB97M-V": -0.33, "spread": "0.16 eV (39%)"}, "reaction_energy_with_the_by_product_in_the_gas_eV": {"r²SCAN+rVV10": -0.96, "rev-vdW-DF2": -0.85, "optB88-vdW": -0.94, "HSE06-D3(BJ)": -1.02, "ωB97M-V": -0.95, "spread": "0.17 eV (18%)"}, "desorption_barrier_of_the_by_product_eV": {"r²SCAN+rVV10": 0.95, "rev-vdW-DF2": 0.84, "optB88-vdW": 1.01, "HSE06-D3(BJ)": 0.97, "ωB97M-V": 0.93, "spread": "0.17 eV (18%)"}, "vibrations": "calculated", "log10_prefactor_per_second_at_250_C": 11.8}, "log10_rate_of_the_fastest_reaction_per_site_per_second": {"r²SCAN+rVV10": [1.0, 0.4, -0.1], "rev-vdW-DF2": [-0.4, -0.8, -1.0], "optB88-vdW": [1.5, 0.7, 0.2], "HSE06-D3(BJ)": [1.0, 0.5, 0.0], "ωB97M-V": [-0.3, -0.4, -0.8], "spread": [1.9, 1.5, 1.2]}, "other_reactions": [{"equation": "SiMe₃(NMe₂) → SiMe₃* + NMe₂*, with further changes of bonds", "doubts": ["Some of these results are doubtful; see the notes after them."], "r²SCAN+rVV10": {"top_eV": 0.26, "reaction_energy_eV": -1.41}, "notes_on_the_results": {"doubts": ["Bonds other than its own changed too, and the energies include that.", "Its reaction energy is that of a lower form of the product, to which no way was calculated."]}}]}}, "inhibitor_layers": {"Cu(111)": {"form": "a layer of SiC₅H₁₄N from SiMe₃(NMe₂), held by C–Cu bonds (SiMe₃(NMe₂) → SiC₅H₁₄N* + ½ H₂)", "height_Å": 6.2, "bonds_to_the_face": {"C–Cu": {"for_each_molecule": 1.5, "mean_Å": 2.17}, "N–Cu": {"for_each_molecule": 0.2, "mean_Å": 2.19}}, "share_of_the_face_hidden_from_above": 0.98, "widest_opening_from_above_Å": 0.5, "widest_opening_with_one_missing_Å": 5.2, "energy_of_adding_the_first_eV": {"r²SCAN+rVV10": -0.1, "rev-vdW-DF2": 0.21, "optB88-vdW": 0.15, "spread": "0.31 eV (310%)"}, "notes_on_the_results": {"doubts": ["By r²SCAN+rVV10 this form wouldn't be taken up in 100 s at 100 Pa and then stay for a second, between 100 and 300 °C, so the layer may not form.", "At 200 °C, with the inhibitor at 100 Pa and what it gives off at 0.1 Pa, this layer's free energy is about 2.2 eV a cell above that of the clean face, by r²SCAN+rVV10 and a lone molecule's thermal terms. So it would fill only with more of the inhibitor, or less of that gas."]}}, "HfO₂": {"height_Å": 3.5, "bonds_to_the_face": {"Si–O": {"for_each_molecule": 1.0, "mean_Å": 1.66}}, "share_of_the_face_hidden_from_above": 0.76, "widest_opening_from_above_Å": 3.5, "widest_opening_with_one_missing_Å": 5.1, "face's_protons_left_in_the_cell": {"O–H": 5}, "energy_of_adding_the_first_eV": {"r²SCAN+rVV10": -1.02, "rev-vdW-DF2": -0.89, "optB88-vdW": -1.01, "HSE06-D3(BJ)": -1.08, "ωB97M-V": -1.03, "spread": "0.19 eV (19%)"}, "loss_by_heat": {"equation": "C₃H₉OSi* + H* → C₃H₁₀OSi", "top_eV": {"r²SCAN+rVV10": 0.8, "rev-vdW-DF2": 0.73, "optB88-vdW": 0.74, "HSE06-D3(BJ)": 0.8, "ωB97M-V": 0.88, "spread": "0.15 eV (19%)"}, "note": "In r²SCAN+rVV10 its top is crossed far faster than this, and the rate is set by the escape of what leaves.", "reaction_energy_with_the_by_product_adsorbed_eV": {"r²SCAN+rVV10": 0.79, "rev-vdW-DF2": 0.72, "optB88-vdW": 0.72, "HSE06-D3(BJ)": 0.78, "ωB97M-V": 0.82, "spread": "0.10 eV (13%)"}, "reaction_energy_with_the_by_product_in_the_gas_eV": {"r²SCAN+rVV10": 2.28, "rev-vdW-DF2": 2.02, "optB88-vdW": 2.25, "HSE06-D3(BJ)": 2.31, "ωB97M-V": 2.36, "spread": "0.34 eV (15%)"}, "vibrations": "calculated", "log10_rate_per_molecule_per_second": {"r²SCAN+rVV10": [-7.8, -2.8, 0.5], "rev-vdW-DF2": [-4.7, -0.3, 2.6], "optB88-vdW": [-7.4, 0.8], "HSE06-D3(BJ)": [-8.2, -3.1, 0.3], "ωB97M-V": [-8.7, -3.6, -0.1]}}, "loss_by_H₂O": {"equation": "C₃H₉OSi* + H₂O → C₃H₁₀OSi + OH*", "top_eV": {"r²SCAN+rVV10": 0.07, "rev-vdW-DF2": 0.14, "optB88-vdW": 0.12, "HSE06-D3(BJ)": 0.21, "ωB97M-V": 0.15, "spread": "0.14 eV"}, "reaction_energy_with_the_by_product_in_the_gas_eV": {"r²SCAN+rVV10": 0.47, "rev-vdW-DF2": 0.45, "optB88-vdW": 0.6, "HSE06-D3(BJ)": 0.62, "ωB97M-V": 0.55, "spread": "0.17 eV (36%)"}, "vibrations": "calculated", "log10_rate_per_molecule_per_second": {"r²SCAN+rVV10": [0.6, 1.0, 1.1], "rev-vdW-DF2": [0.1, 0.3, 0.5], "optB88-vdW": [0.1, 0.5, 0.7], "HSE06-D3(BJ)": [-0.7, -0.3, 0.0], "ωB97M-V": [-0.4, 0.3, 0.5], "spread": [1.3, 1.3, 1.1]}}}}, "precursor_on_a_full_layer": {"Cu(111)": "It wasn't calculated, since this layer isn't shown to stay at any of these temperatures, by any of the methods.", "HfO₂": {"note": "These take the layer as given, though r²SCAN+rVV10 doesn't show it to stay at 350 °C.", "cell": "1.19 nm², with 141 atoms in the slab and its layer, 1×1 k-points and a cutoff of 540 eV", "not_searched": ["The clean face's reaction O–H* + HfCp(NMe₂)₃ → O–Hf(NMe₂)₃* + CpH wasn't searched here.", "The clean face's reaction HfCp(NMe₂)₃ → Hf(C₅H₅)(NMe₂)₂* + NMe₂* wasn't searched here."], "whole_molecule": {"held_by": "no bond or hydrogen bond, going by distances", "shortest_distances_Å": {"its H to an inhibitor's H": 2.05}, "height_of_its_Hf_above_the_undisturbed_layer's_highest_heavy_atom_Å": 0.9, "bader_charge_of_the_bound_molecule_e": 0.01, "binding_energy_eV": {"r²SCAN+rVV10": -0.86, "rev-vdW-DF2": -0.72, "optB88-vdW": -1.15, "HSE06-D3(BJ)": -0.96, "ωB97M-V": -1.02, "spread": "0.43 eV (50%)"}, "vibrations": "estimated", "desorption": {"log10_prefactor_per_second_at_250_C": 19.1, "log10_rate_constant_per_second": {"r²SCAN+rVV10": [10.2, 11.9, 13.1], "rev-vdW-DF2": [11.9, "at once", "at once"], "optB88-vdW": [6.8, 9.2, 10.7], "HSE06-D3(BJ)": [9.0, 11.0, 12.3], "ωB97M-V": [8.3, 10.4, 11.8], "spread": [5.1, null, null]}}}, "log10_rate_of_the_fastest_reaction_per_site_per_second": {"r²SCAN+rVV10": [-19.7, -17.0, -15.1], "rev-vdW-DF2": [-22.3, -19.1, -16.8], "optB88-vdW": [-16.2, -14.1, -12.7], "HSE06-D3(BJ)": [-19.7, -17.0, -15.0], "ωB97M-V": [-18.0, -15.5, -13.8], "spread": [6.1, 5.0, 4.1]}, "other_reactions": [{"doubts": ["Its top is a structure with a sum of its reacting bonds' lengths held where, in DFT's own scan along that, the force on its spring changed sign.", "Its way in between the inhibitors wasn't followed all the way from the gas, and may have a higher point.", "Some of these results are doubtful; see the notes after them."], "r²SCAN+rVV10": {"reaction_energy_with_the_by_product_in_the_gas_eV": -0.11}, "notes_on_the_results": {"doubts": ["Its top is a constrained structure, and no saddle.", "Other bonds changed too, or an inhibitor was pushed up, and the energies include that."]}}]}}, "precursor_on_a_layer_with_one_molecule_missing": {"Cu(111)": "It wasn't calculated, since this layer isn't shown to stay at any of these temperatures, by any of the methods.", "HfO₂": {"note": "These take the layer as given, though r²SCAN+rVV10 doesn't show it to stay at 350 °C.", "cell": "1.19 nm², with 129 atoms in the slab and its layer, 1×1 k-points and a cutoff of 540 eV", "not_searched": ["The clean face's reaction O–H* + HfCp(NMe₂)₃ → O–Hf(NMe₂)₃* + CpH wasn't searched here.", "The clean face's reaction HfCp(NMe₂)₃ → Hf(C₅H₅)(NMe₂)₂* + NMe₂* wasn't searched here."], "whole_molecule": {"held_by": "no bond or hydrogen bond, going by distances", "shortest_distances_Å": {"its Hf to an inhibitor's H": 3.14}, "height_of_its_Hf_above_the_undisturbed_layer's_highest_heavy_atom_Å": -0.4, "bader_charge_of_the_bound_molecule_e": 0.02, "binding_energy_eV": {"r²SCAN+rVV10": -1.13, "rev-vdW-DF2": -0.96, "optB88-vdW": -1.4, "HSE06-D3(BJ)": -1.32, "ωB97M-V": -1.29, "spread": "0.44 eV (39%)"}, "vibrations": "estimated", "desorption": {"log10_prefactor_per_second_at_250_C": 19.1, "log10_rate_constant_per_second": {"r²SCAN+rVV10": [6.9, 9.3, 10.8], "rev-vdW-DF2": [9.0, 10.9, 12.2], "optB88-vdW": [3.7, 6.7, 8.7], "HSE06-D3(BJ)": [4.8, 7.5, 9.4], "ωB97M-V": [5.1, 7.8, 9.6], "spread": [5.3, 4.2, 3.5]}}}, "fastest_reaction_by_r²SCAN+rVV10_at_250_C": {"equation": "O–H* + HfCp(NMe₂)₃ → O–Hf(C₅H₅)(NMe₂)₂* + HNMe₂", "doubts": ["Some of these results are doubtful; see the notes after them."], "sort": "exchange of its NMe₂ with the face's O–H", "lengths_at_its_top_Å": {"O–H, parting": 1.19, "H–N, forming": 1.34, "Hf–O, forming": 4.03}, "barrier_eV": {"r²SCAN+rVV10": 0.64, "rev-vdW-DF2": 0.69, "optB88-vdW": 0.68, "HSE06-D3(BJ)": 0.68, "ωB97M-V": 0.67, "spread": "0.05 eV (8%)"}, "vibrations": "calculated and estimated", "log10_prefactor_per_second_at_250_C": 10.3, "notes_on_the_results": {"doubts": ["Other bonds changed too, or an inhibitor was pushed up, and the energies include that."]}}, "other_reactions": [{"doubts": ["Its top is a structure with a sum of its reacting bonds' lengths held where, in DFT's own scan along that, the force on its spring changed sign.", "Some of these results are doubtful; see the notes after them."], "notes_on_the_results": {"doubts": ["Its top is a constrained structure, and no saddle.", "Other bonds changed too, or an inhibitor was pushed up, and the energies include that."]}}]}}, "comparison": {"about": "These are calculated steps on ideal slabs, and no forecast of whether or where a film grows, even where the methods agree. A rule that we built on such steps called 22 of 50 published cases of selective deposition rightly (44%), where always saying “no selectivity” gets 25. What follows comes from the same states as the rates above. The precursor's uptake is how often an empty site gains it for at least a second. Where the bound molecule stays that long, every collision is assumed to count, less any that a calculated saddle before that state turns back. Otherwise it's the collisions times the chance of its likeliest reaction that leaves its central atom there. It has a range where a product can fall back or carry that atom off, or where the whole molecule, if it ignored its neighbours, would fill most sites but leaves within a second, as the further step that uses that state up takes a second or no time. Where r²SCAN+rVV10 has a by-product leave within that second, its calculated exit is the further step, and gives no range. By our own criterion the inhibitor stays where a lone molecule takes the layer's form within 100 s at 100 Pa, and then can't return to the gas within a second. A form that loses an H to a metal, or an acidic one to a bare metallic nitride's N or a metal's adsorbed O (whose hop to the metal is assumed), stays instead unless it's over 0.2 eV uphill in free energy, with that H adsorbed or gone as H₂ at 0.1 Pa, and always where we lack the H's energy. The layer is then taken to be complete, unless heat removes one of its molecules, or takes one over the top of a scission on a metal (other than a β hydrogen's), within a second, which may only thin it, and the precursor then has no rate. Nor has it where a form that wouldn't last crosses such a top, or loses one of two fragments other than H, sooner than it returns to the gas. Otherwise, where no form stays the surface is taken to be clean, though a few molecules may still break there, and where only another form does, whose layer wasn't calculated, the precursor has no rate. A layer is full by our own cut-off on what a further molecule gains, and a missing molecule's site is as it was before the inhibitor came. Further bonds, cross-links and reactions of a molecule's leftover ligands are left out, and only a few sorts of loss were searched. A form that has given off a by-product is assumed not to return, though on a hydroxylated oxide it might, by taking a neighbouring OH's proton.", "the_inhibitor's_fate": {"Cu(111)": {"r²SCAN+rVV10": ["doesn't stay", "doesn't stay", "doesn't stay"], "rev-vdW-DF2": ["doesn't stay", "doesn't stay", "doesn't stay"], "optB88-vdW": ["doesn't stay", "doesn't stay", "doesn't stay"]}, "HfO₂": {"r²SCAN+rVV10": ["stays", "stays", "thins or decomposes"], "rev-vdW-DF2": ["stays", "stays", "thins or decomposes"], "optB88-vdW": ["stays", "stays", "thins or decomposes"], "HSE06-D3(BJ)": ["stays", "stays", "thins or decomposes"], "ωB97M-V": ["stays", "stays", "stays"]}}, "log10_of_the_precursor's_uptake_on_Cu(111)_over_that_on_HfO₂": {"without the inhibitor": {"r²SCAN+rVV10": [0.0, -0.1, -0.8], "rev-vdW-DF2": [-1.6, -2.5, -2.8], "optB88-vdW": [-0.1, -0.8, -1.6], "spread": [1.6, 2.4, 2.0]}}, "at_250_C": {"the inhibitor": "By r²SCAN+rVV10, on Cu(111) the inhibitor doesn't stay, and on HfO₂ it stays. On HfO₂ heat removes a better-held molecule of the layer in about 10^3 s (C₃H₉OSi* + H* → C₃H₁₀OSi, +2.3 eV). What that leaves can differ from the calculated gap. On HfO₂ H₂O removes a better-held molecule of the layer in about 10^-1 s (C₃H₉OSi* + H₂O → C₃H₁₀OSi + OH*, +0.5 eV). What that leaves can differ from the calculated gap. On HfO₂ one more molecule would still lower the free energy, by about 0.8 eV, so a real layer is probably denser, and may block better. The film's own surface is like HfO₂, so in this model further doses of the inhibitor would fare on the film as they do there.", "without the inhibitor": "By r²SCAN+rVV10, on Cu(111) the precursor is taken up by reacting (HfCp(NMe₂)₃ → C₁₁H₂₂HfN₃* + H*, by C–H scission), at about 10^4 s⁻¹. On Cu(111) that holds only if the H that it loses doesn't return, which is unlikely unless it reacts further, as the step is uphill in free energy even with that H gone as H₂. On HfO₂ the precursor is taken up by reacting (O–H* + HfCp(NMe₂)₃ → O–Hf(C₅H₅)(NMe₂)₂* + HNMe₂), at about 10^4 s⁻¹. Its calculated uptake is within tenfold on the two by r²SCAN+rVV10 and optB88-vdW, but at least tenfold faster on HfO₂ by rev-vdW-DF2. It's over 1 s⁻¹ on both by all 3 methods."}}, "run_times": {"about": "Measured hours of all the calculations that this pair draws on, most of which other records share. A card is a GPU.", "programs": ["dft", "dft", "PET-MAD-S 1.6.0", "dft-python", "simple-dftd3 1.7"], "r²SCAN+rVV10": {"core_hours": 1668.32, "card_hours": 0.13}, "rev-vdW-DF2": {"core_hours": 99.21}, "optB88-vdW": {"core_hours": 96.65}, "HSE06-D3(BJ)": {"core_hours": 12.25, "card_hours": 0.39}, "ωB97M-V": {"core_hours": 35.47, "card_hours": 0.88}, "searches, and other runs": {"core_hours": 702.16, "card_hours": 0.3}}}